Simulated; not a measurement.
{"formula": "Na3LiPu2Te6", "space_group": "C2/m", "property": "orbital make-up of the electronic states", "method": {"name": "r²SCAN+rVV10, with Löwdin's projections of the states", "program": "our DFT code", "known_error": "In our tests on 61 crystals, our DFT code and VASP agreed within 0.05 eV on a centre and 1 point on a share nine times in ten, but another choice of orbitals often changes a share by 10 to 60% of itself, and typically moves a centre by 0.1 eV, or by 0.3 for an early metal's d and 0.7 for a metal's p."}, "notes": ["Our DFT code projects the states on free atoms' orbitals, made orthogonal by Löwdin's method, and our own script averages over energy, so counts and shares are approximate.", "A shell's centre is the mean energy of the middle 80% of its filled states, over all its element's atoms, and its marks are the means around their 10% and 90% points. Its count includes its share of the bonds, so a formally empty shell has one too.", "Energies are from the valence-band top, and states are counted down to −12 eV, or −17 for Pu 6d, Te 5s and Te 5p. A shell may have gaps between its marks, so its centre is a mean and needn't be a level. Weight in a distant band can pull a mark far out, and the centre too.", "In reality the 5f states of Pu are much changed by spin–orbit coupling and by correlation, which are left out, so their figures are only a rough guide.", "The shares of the highest filled and the lowest empty state are means over any states that are degenerate with them. Those within 0.3 eV can differ, since a flatter band nearby can outweigh that state.", "The rest of the states lies in shells that aren't named, such as most elements' outer s, or in no orbital, as between the atoms. Most metals' empty p shells aren't projected on, so their neighbours' counts and shares take in part of that weight.", "The d shell of Pu is wide enough to take in part of the neighbours' states, so its weight in the filled states can be too high.", "These states are calculated without spin–orbit coupling, which would split Te 5p, and could mix or swap the make-up of the band edges.", "The remaining notes are on the crystal's structure and ground state.", "A partly filled 5f shell has several states in r²SCAN, and a calculation can end in one that is up to 0.1 eV per atom above the lowest, with another gap and another ranking of the magnetic orders.", "The ground state's band edges weren't searched for again with spin–orbit coupling, so its gap with that may be too wide. The ground state's two gaps alone don't show whether spin–orbit coupling has inverted the bands.", "With spin–orbit coupling a gap in r²SCAN+rVV10 is usually too narrow, unless the bands are inverted, so it needn't be nearer the real one than the gap without.", "r²SCAN+rVV10 can choose the wrong magnetic order, or give one to a crystal that really has none."], "caution": "The crystal's structure or ground state is in some doubt; see the notes after the results.", "values": {"filled_shells": {"Pu 6d": {"electrons_per_atom": 2.4, "centre_eV": null, "lower_mark_eV": null, "upper_mark_eV": -0.9}, "Pu 5f": {"electrons_per_atom": 5.2, "centre_eV": -1.32, "lower_mark_eV": -1.9, "upper_mark_eV": -0.3}, "Te 5s": {"electrons_per_atom": 1.7, "centre_eV": -9.93, "lower_mark_eV": -10.3, "upper_mark_eV": -9.0}, "Te 5p": {"electrons_per_atom": 4.6, "centre_eV": -1.46, "lower_mark_eV": -2.7, "upper_mark_eV": -0.4}}, "shares_within_0.3_eV_of_the_valence_band_top_percent": {"Te 5p": 66, "Pu 5f": 30, "Pu 6d": 2, "the rest": 2}, "shares_within_0.3_eV_of_the_conduction_band_bottom_percent": {"Pu 5f": 80, "Te 5p": 17, "Pu 6d": 2, "the rest": 1}, "shares_of_the_highest_filled_state_percent": {"Pu 5f": 71, "Te 5p": 29}, "shares_of_the_lowest_empty_state_percent": {"Pu 5f": 97, "Te 5p": 2}}, "structure": {"cell": {"a": 7.732, "b": 13.096, "c": 7.718, "beta": 108.51}, "sites": [["Na", "2a", 0, 0, 0], ["Na", "4g", 0, 0.3348, 0], ["Li", "2d", 0, 0.5, 0.5], ["Pu", "4h", 0, 0.1666, 0.5], ["Te", "4i", 0.2416, 0, 0.7334], ["Te", "8j", 0.2468, 0.3308, 0.7321]], "relaxed_in": "r²SCAN+rVV10", "starting_structure": "a calculated one from the Alexandria database"}, "ground_state": {"method": "r²SCAN+rVV10", "program": "our DFT code", "energy_above_hull_meV_per_atom": 59, "magnetic_order": "antiferromagnetic"}, "notes_on_the_results": {"notes": ["Part of Pu 6d lies far down, among the s bands, which pull its lower mark down to −10.0 eV, and can pull its centre too, which comes out at −3.16 eV, so neither is given as a value.", "The remaining notes are on the crystal's structure and ground state.", "The ground state's moments on plutonium are the spins alone, without the orbital moments that spin–orbit coupling brings. The real moments on plutonium, and their order, may be quite different, or they may vanish.", "In r²SCAN+rVV10, a gap as narrow as this crystal's is often half the real one, or less."]}, "run_times": {"this_property": ["Our DFT code, r²SCAN+rVV10 single point with density of states (24 atoms, 48 k-points, 320-point k-mesh for the density of states, spin-polarised): 8.4 min on 16 vCPUs (Intel Xeon)."]}}